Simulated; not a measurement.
{"formula": "Ag3RuF6", "space_group": "P2_1/c", "property": "magnetic ordering temperature, exchange couplings and magnons", "method": {"name": "r²SCAN fit to collinear orders' energies, with a classical Monte Carlo", "program": "The DFT code and UppASD 6.0.2", "known_error": "On insulators in our tests, it came within a quarter of the measured ordering temperature for 8 of 17, and was mostly too high."}, "notes": ["These values belong to the calculated collinear order, which may well not be the real one, and another order would have others.", "The couplings are from the energies of collinear orders, with the relaxed crystal held. 18 runs were made, in cells of up to 40 atoms. The k-meshes have 36 to 72 points.", "The Curie–Weiss temperature is much rougher than an ordering temperature, and can have the wrong sign where couplings compete.", "A coupling's neighbours are the number of such pairs that an atom of its first site has, on average.", "With the same couplings, quantum spins S would have mean-field and Curie–Weiss temperatures (S + 1)/S times as large as these classical ones.", "The remaining notes are on the crystal's structure and ground state.", "r²SCAN can choose the wrong magnetic order, or give one to a crystal that really has none."], "caution": "The crystal's structure or ground state is in some doubt; see the notes after the results.", "structure": {"cell": {"a": 5.858, "b": 6.105, "c": 9.23, "beta": 121.02}, "sites": [["Ag", "2a", 0, 0, 0], ["Ag", "4e", 0.196, 0.0811, 0.74], ["Ru", "2d", 0.5, 0, 0.5], ["F", "4e", 0.1595, 0.1643, 0.4436], ["F", "4e", 0.2756, 0.7327, 0.4268], ["F", "4e", 0.4158, 0.0502, 0.2652]], "relaxed_in": "r²SCAN", "starting_structure": "a calculated one from the Alexandria database"}, "values": {"curie_temperature_K": 0.81, "mean_field_temperature_K": 1.1, "curie_weiss_temperature_K": 1.1, "model_keeps_the_order": true, "magnon_bandwidth_meV": 1.0, "spin_wave_stiffness_meV_Å2": 2.7, "exchange_stiffness_pJ_per_m": 0.01, "mean_spins_with_what_they_induce_μB": {"Ru": 1.0}, "chief_couplings": [{"pair": "Ru–Ru", "distance_Å": 5.53, "neighbours": 4, "J_meV": 0.04}, {"pair": "Ru–Ru", "distance_Å": 5.86, "neighbours": 2, "J_meV": 0.02}, {"pair": "Ru–Ru", "distance_Å": 6.09, "neighbours": 4, "J_meV": 0.03}, {"pair": "Ru–Ru", "distance_Å": 6.1, "neighbours": 2, "J_meV": 0.01}, {"pair": "Ru–Ru", "distance_Å": 7.99, "neighbours": 2, "J_meV": -0.01}, {"pair": "Ru–Ru", "distance_Å": 8.46, "neighbours": 2, "J_meV": -0.01}, {"pair": "Ru–Ru", "distance_Å": 9.23, "neighbours": 2, "J_meV": 0.0}]}, "ground_state": {"method": "r²SCAN", "program": "dft", "energy_above_hull_meV_per_atom": 41, "magnetic_order": "ferromagnetic", "kind_of_order_is_decided_in_this_method": false}, "notes_on_the_results": {"notes": ["They are fitted to E = −Σ J e·e over pairs of unit vectors, so a positive J favours parallel spins. There are 7 couplings, out to 9.2 Å, which take in those of longer bonds. The fit has no separate term for one bond within that reach, at 8.46 Å, so its coupling is either missing or taken in by others. The fit misses the energies by 0.00 meV per spin, where those energies span 0.26 meV per spin.", "All of one atom's couplings add up to: Ru +0.28 meV.", "In the model this order is stable against every small turn, so no spiral, canting or other order lies lower.", "The magnons are from linear spin-wave theory without anisotropy. Their stiffness is the geometric mean of three principal values that run from 2.4 to 3.1 meV Å².", "The remaining notes are on the crystal's structure and ground state.", "The magnetic order is undecided, since the lowest states are too close to rank with confidence.", "Without a U, the gap in r²SCAN of a compound with moments on an open d shell can be several times too narrow.", "The ground state leaves out spin–orbit coupling, which is strong on Ru, and can change or remove the moments, and with them the order and any gap."]}, "run_times": {"this_property": ["r²SCAN single point, 18 runs (spin-polarised): from 15 s to 1.7 min (both of those: 40 atoms, 36 k-points) on 16 vCPUs, summing to 12 min.", "UppASD, classical Heisenberg Monte Carlo temperature scan with the model's ground state and spin waves (2 spins and 18 couplings per cell, supercells of some thousands of spins): 34 s on 16 vCPUs (AMD EPYC).", "Together these used 3.3 vCPU-hours."]}}